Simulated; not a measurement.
{"formula": "Zr2Ti3Cu2", "space_group": "R3m", "property": "relaxed structure and formation energy", "method": {"name": "r²SCAN", "program": "dft", "known_error": "On alloys and other crystals with few anions or none in our tests, it missed measured formation enthalpies by 0.05 eV per atom and volumes by 1.5% on average. Its competing phases and elements may have used any of our builds. Put on one zero, their energies agreed within 0.13 meV per atom in nine of ten, but about one magnetic run in fifty ended in another state."}, "notes": ["A learned potential took the relaxation's first steps, and DFT finished it. No distortion of lower symmetry was looked for, except any that an order of spins or orbitals brings, so the crystal may be unstable against one.", "The hull is built from a list of measured and predicted phases of these elements, in the same method. Most of those were relaxed by a learned potential and then loosely by DFT, which in a few left the potential's cell as it was.", "In our tests the cohesive energies of 22 transition metals missed by 0.4 eV per atom on average, and a compound carries its elements' errors in proportion.", "The states at the Fermi level are averaged over about 0.1 eV.", "A label such as Zr1 counts that element's sites, in the structure's order.", "The formation energy is relative to ω-Zr (lower in r²SCAN than its usual form), ω-Ti (lower in r²SCAN than its usual form) and fcc Cu.", "Our list of phases has no other structure of this formula, so none was compared.", "r²SCAN can give a metal moments that are too large, or that the real one lacks, and can choose the wrong order."], "values": {"formation_energy_eV_per_atom": -0.029, "energy_above_hull_meV_per_atom": 75, "cohesive_energy_eV_per_atom": 4.78, "band_gap_eV": 0.0, "states_at_fermi_level_per_eV_per_atom": 0.67, "unenhanced_sommerfeld_coefficient_mJ_per_K2_per_mol_of_atoms": 1.57, "density_g_per_cm3": 6.2, "volume_Å3_per_atom": 17.33, "magnetic_order": "antiferromagnetic", "kind_of_order_is_decided_in_this_method": true, "net_moment_μB_per_formula_unit": 0.0, "dimensions_of_bonding": 3, "is_polar": true, "nearest_neighbours_Å": {"Ti–Cu": 2.47, "Zr–Cu": 2.77}, "neighbours": {"Zr1": "6 Cu (3 at 2.77 and 3 at 2.85 Å), 5 Ti (1 at 2.98, 3 at 3.17 and 1 at 3.37 Å) and 3 Zr at 3.31 Å", "Zr2": "4 Cu (1 at 2.79 and 3 at 2.81 Å), 7 Ti (1 at 2.92, 3 at 2.99 and 3 at 3.13 Å) and 3 Zr at 3.31 Å", "Ti1": "1 Cu at 2.47 Å, 6 Ti (3 at 2.67 and 3 at 3.07 Å) and 4 Zr (3 at 2.99 and 1 at 3.37 Å)", "Ti2": "4 Cu (1 at 2.78 and 3 at 2.81 Å), 4 Zr (1 at 2.92 and 3 at 3.17 Å) and 6 Ti (3 at 2.93 and 3 at 3.07 Å)", "Ti3": "1 Cu at 2.61 Å, 6 Ti (3 at 2.67 and 3 at 2.93 Å) and 4 Zr (1 at 2.98 and 3 at 3.13 Å)", "Cu1": "4 Ti (1 at 2.47 and 3 at 2.81 Å) and 4 Zr (3 at 2.77 and 1 at 2.79 Å)", "Cu2": "2 Ti at 2.61 and 2.78 Å and 6 Zr (3 at 2.81 and 3 at 2.85 Å)"}, "shortest_distances_of_other_pairs_Å": {"Cu–Cu": 3.23}, "lowest_mixture_of_other_formulas": [{"formula": "Ti2Cu", "space_group": "I4/mmm", "share_of_atoms": 0.429, "formation_energy_eV_per_atom": -0.117, "structure_is_from": "the Materials Project"}, {"formula": "Zr2Cu", "space_group": "I4/mmm", "share_of_atoms": 0.429, "formation_energy_eV_per_atom": -0.128, "structure_is_from": "the Materials Project"}, {"formula": "Ti", "share_of_atoms": 0.143}], "energy_above_that_mixture_meV_per_atom": 75}, "structure": {"cell": {"a": 4.593, "c": 19.922}, "sites": [["Zr", "3a", 0, 0, 0], ["Zr", "3a", 0, 0, 0.4332], ["Ti", "3a", 0, 0, 0.169], ["Ti", "3a", 0, 0, 0.5795], ["Ti", "3a", 0, 0, 0.8503], ["Cu", "3a", 0, 0, 0.2931], ["Cu", "3a", 0, 0, 0.7191]], "relaxed_in": "r²SCAN", "before_relaxation": {"source": "a calculated one from the Open Quantum Materials Database", "space_group": "R3m", "cell": {"a": 4.571, "c": 19.955}, "sites": [["Zr", "3a", 0, 0, 0], ["Zr", "3a", 0, 0, 0.432], ["Ti", "3a", 0, 0, 0.1644], ["Ti", "3a", 0, 0, 0.5784], ["Ti", "3a", 0, 0, 0.853], ["Cu", "3a", 0, 0, 0.2866], ["Cu", "3a", 0, 0, 0.7218]]}}, "run_times": {"relaxation_and_ground_state": ["The learned potential PET-MAD, first guess at the structure, which DFT may not use (7 atoms): 9 s on 4 vCPUs (AMD EPYC).", "r²SCAN single point, 11 runs: from 7 s (7 atoms, 256 k-points, light settings) to 37 s (7 atoms, 864 k-points, spin-polarised) on 4 vCPUs (AMD EPYC), summing to 3.3 min.", "r²SCAN single point, 9 runs (spin-polarised): from 20 s (14 atoms, 128 k-points, light settings) to 55 s (28 atoms, 64 k-points, light settings) on 16 vCPUs (AMD EPYC), summing to 4.2 min.", "r²SCAN relaxation, 2 runs (spin-polarised, 6 steps): 17 s (7 atoms, 320 k-points) and 51 s (14 atoms, 432 k-points) on 16 vCPUs (AMD EPYC).", "r²SCAN single point with band energies (14 atoms, 432 k-points, bands at 88 k-points, spin-polarised): 29 s on 16 vCPUs (AMD EPYC).", "Together these used 1.8 vCPU-hours."]}}